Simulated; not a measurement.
{"formula": "Cs4Au6S5", "space_group": "P31m", "property": "piezoelectric response", "method": {"name": "r²SCAN+rVV10, from the Berry phases and stresses of strained cells, the Born charges and the vibrations at Γ, at 0 K, with the response to a field in r²SCAN", "program": "dft", "known_error": "In our tests of r²SCAN on three crystals like wurtzite, d₃₃ was 2 to 20% from the measured one, and a soft crystal's coefficients, or those whose electrons' and atoms' parts largely cancel, can be much further off."}, "notes": ["The coefficients are the independent ones of one domain, in Voigt's notation, with x along a and y in the plane of a and b. e is for a held strain, and d for a free crystal. Both change sign in the inverted crystal.", "The values leave out spin–orbit coupling.", "The remaining notes are on the crystal's structure and ground state.", "The gap in r²SCAN+rVV10 is typically 20 to 30% too narrow, by our tests.", "With spin–orbit coupling a gap in r²SCAN+rVV10 is usually too narrow, so it needn't be nearer the real one than the gap without."], "caution": "Some of these results are doubtful; see the notes after them.", "values": {"largest_longitudinal_e_C_per_m2": 0.09, "largest_longitudinal_d_pC_per_N": 3.3, "largest_shear_d_pC_per_N": 6.5, "size_of_hydrostatic_d_pC_per_N": 4.4, "largest_longitudinal_g_mV_m_per_N": 50.6, "largest_thickness_coupling_k2_percent": 0.5, "largest_shear_thickness_coupling_k2_percent": 0.2, "largest_clamped_film_e31f_C_per_m2": 0.06, "largest_harvesting_figure_GPa": 0.06, "e_C_per_m2": {"e11": -0.05, "e15": -0.02, "e31": -0.08, "e33": -0.07}, "d_pC_per_N": {"d11": -3.3, "d15": 0.3, "d31": -1.1, "d33": -2.2}, "elastic_constants_GPa": {"C11": 28.9, "C12": 14.0, "C13": 14.1, "C33": 18.5, "C44": 11.0, "C15": 4.1}}, "structure": {"cell": {"a": 10.245, "c": 5.195}, "sites": [["Cs", "1a", 0, 0, 0], ["Cs", "3c", 0.3987, 0, 0.2852], ["Au", "6d", 0.1703, 0.7166, 0.7622], ["S", "2b", "1/3", "2/3", 0.9953], ["S", "3c", 0.7509, 0, 0.5215]], "relaxed_in": "r²SCAN+rVV10", "starting_structure": "a measured one from the Crystallography Open Database"}, "ground_state": {"method": "r²SCAN+rVV10", "program": "dft", "energy_above_hull_meV_per_atom": 0, "magnetic_order": "none"}, "notes_on_the_results": {"notes": ["The longitudinal e is largest in size along (x, y, z) = (0.80, 0.00, 0.59), at −0.09 C/m². Of that, +0.05 comes from the electrons with the atoms held, and −0.14 from the atoms' shifts, to which the vibration at 306 cm⁻¹ (89% S and 11% Au, by kinetic energy) gives −0.12.", "A plate's most nearly longitudinal thickness vibration has a coupling k² of up to 0.5%, with the plate's normal along c. Along it, the static permittivity with the cell held is 5.6, and the stiffness against stretching is 19 GPa. A shear thickness vibration's k² is up to 0.2%, with the normal along the lattice's [1 −1 0]. Its motion is along (x, y, z) = (0.28, 0.48, 0.83), with an e of 0.05 C/m² in size and a stiffness at zero field of 13.6 GPa. The static permittivity along that normal is 7.3.", "In a film that its substrate holds in the plane, the transverse coefficient e₃₁,f, which is the charge on its faces for a stretch in the plane, is up to 0.06 C/m² in size, with the film's normal along (x, y, z) = (−0.99, 0.00, 0.14). With that normal, e₃₁,f is −0.06 C/m² for a stretch along (x, y, z) = (0.00, 1.00, 0.00), against −0.02 for one across that. Of the −0.06, +0.01 comes from the electrons with the atoms held, and −0.07 from the atoms' shifts, to which the vibration at 306 cm⁻¹ (89% S and 11% Au, by kinetic energy) gives −0.07. The harvesting figure e₃₁,f²/ε is up to 0.06 GPa, with the normal along (x, y, z) = (−0.98, 0.00, 0.18), where the film's relative permittivity is 7.3.", "In size, the largest longitudinal d is 3.3 pC/N, along (x, y, z) = (1.00, 0.00, 0.08). The largest voltage coefficient g of a plate with electrodes on its faces, which is d over the free crystal's permittivity, both along its normal, is 50.6 mV m/N, along (x, y, z) = (0.99, 0.00, 0.10). The largest shear coefficient of any cut is 6.5 pC/N in size, with the field along the lattice's [1 −1 0], and the shear in a plane that contains the field. The hydrostatic coefficient, which is the polarisation that an equal pressure on all sides gives, is 4.4 pC/N in size. For a field along the polar axis, in whichever sense gives the larger result, the least of the three principal strain coefficients is 1.1 pC/N, so the crystal swells in every direction.", "No total e here reaches 0.1 C/m², and two programs' values can differ by 0.02 C/m², so e and the figures that follow from it are rough."]}, "run_times": {"this_property": ["r²SCAN+rVV10 finite-difference Γ-point phonons with their ground state (15 atoms, 54 k-points): 96 s on 16 vCPUs (AMD EPYC).", "r²SCAN DFPT permittivity and Born charges with their ground state (15 atoms, 54 k-points, further k-points of its own for the field's response): 42 s on 16 vCPUs (AMD EPYC).", "r²SCAN+rVV10 single point with Berry-phase polarisation, 5 runs (15 atoms, 45 k-points): 25 to 33 s each on 4 vCPUs (Intel Xeon), summing to 2.6 min.", "Together these used 47 vCPU-minutes."]}}